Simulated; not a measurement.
{"formula": "NaLa2IrO6", "space_group": "P2_1/c", "property": "relaxed structure and formation energy", "method": {"name": "r²SCAN", "program": "our DFT code", "known_error": "On oxides and halides in our tests, it missed measured formation enthalpies by 0.07 eV per atom and volumes by 1% on average. Its competing phases and elements may have used any of our builds. Put on one zero, their energies agreed within 0.13 meV per atom in nine of ten, but about one magnetic run in fifty ended in another state."}, "notes": ["A learned potential took the relaxation's first steps, and DFT finished it. No distortion of lower symmetry was looked for, except any that an order of spins or orbitals brings, so the crystal may be unstable against one.", "The values with spin–orbit coupling rest on a further run, with no atom moved and the spins started along c. All the others leave it out. In our tests on six compounds, our DFT code and VASP differed by 0.01 eV per atom on average in the coupling's effect on the formation energy.", "The hull is built from a list of measured and predicted phases of these elements, in the same method. Most of those were relaxed by a learned potential and then loosely by DFT, which in a few left the potential's cell as it was.", "In our tests the cohesive energies of 22 transition metals missed by 0.4 eV per atom on average, and a compound carries its elements' errors in proportion.", "A label such as O1 counts that element's sites, in the structure's order.", "The formation energy is relative to bcc Na, double hcp La, fcc Ir and O₂ molecules.", "Our list of phases has no other structure of this formula, so none was compared.", "Its gap is called direct or indirect in the zone of the magnetic cell, which is twice as large as the crystal's primitive cell and folds its bands.", "The magnetic orders were compared without spin–orbit coupling, which is strong on Ir, and can change which is lowest.", "r²SCAN can choose the wrong magnetic order, or give one to a crystal that really has none."], "caution": "Some of these results are doubtful; see the notes after them.", "structure": {"cell": {"a": 5.586, "b": 5.924, "c": 9.691, "beta": 123.44}, "sites": [["Na", "2a", 0, 0, 0], ["La", "4e", 0.2293, 0.0663, 0.744], ["Ir", "2d", 0.5, 0, 0.5], ["O", "4e", 0.1552, 0.1763, 0.449], ["O", "4e", 0.2806, 0.7247, 0.4441], ["O", "4e", 0.3666, 0.0398, 0.2635]], "relaxed_in": "r²SCAN", "before_relaxation": {"source": "a measured one from the Crystallography Open Database", "space_group": "P2_1/c", "cell": {"a": 5.596, "b": 5.95, "c": 9.746, "beta": 124.61}, "sites": [["Na", "2a", 0, 0, 0], ["La", "4e", 0.2311, 0.0656, 0.7483], ["Ir", "2d", 0.5, 0, 0.5], ["O", "4e", 0.1638, 0.1761, 0.4515], ["O", "4e", 0.2717, 0.7204, 0.4412], ["O", "4e", 0.3718, 0.0383, 0.2686]]}}, "values": {"formation_energy_eV_per_atom": -2.513, "energy_above_hull_meV_per_atom": 0, "cohesive_energy_eV_per_atom": 5.82, "band_gap_eV": 0.44, "gap_is_direct": false, "least_direct_gap_eV": 0.45, "density_g_per_cm3": 7.31, "volume_Å3_per_atom": 13.38, "magnetic_order": "antiferromagnetic", "kind_of_order_is_decided_in_this_method": true, "net_moment_μB_per_formula_unit": 0.0, "formation_energy_with_spin_orbit_eV_per_atom": -2.528, "band_gap_with_spin_orbit_eV": 0.46, "dimensions_of_bonding": 3, "is_polar": false, "nearest_neighbours_Å": {"Ir–O": 1.93, "Na–O": 2.24, "La–O": 2.38}, "neighbours": {"Na": "6 O (2 at 2.24, 2 at 2.27 and 2 at 2.34 Å) [NaO₆ octahedron, angles 87 to 93°]", "La": "8 O at 2.38 to 2.90 Å [1 more O at 3.35 Å]", "Ir": "6 O (2 at 1.93 and 4 at 2.00 Å) [IrO₆ octahedron]", "O1": "1 Ir at 2.00 Å, 1 Na at 2.27 Å and 3 La (1 at 2.40, 1 at 2.71 and 1 at 2.73 Å)", "O2": "1 Ir at 1.93 Å, 1 Na at 2.34 Å and 3 La (1 at 2.49, 1 at 2.69 and 1 at 2.90 Å)", "O3": "1 Ir at 2.00 Å, 1 Na at 2.24 Å and 2 La at 2.38 and 2.43 Å"}, "shortest_distances_of_other_pairs_Å": {"Na–La": 3.24, "La–Ir": 3.3, "La–La": 3.96}, "lowest_mixture_of_other_formulas": [{"formula": "La5Ir2O12", "space_group": "C2/m", "share_of_atoms": 0.475, "formation_energy_eV_per_atom": -2.809, "structure_is_from": "Alexandria"}, {"formula": "La3IrO7", "space_group": "Cmcm", "share_of_atoms": 0.275, "formation_energy_eV_per_atom": -2.859, "structure_is_from": "the Materials Project"}, {"formula": "Na4IrO5", "space_group": "P-1", "share_of_atoms": 0.25, "formation_energy_eV_per_atom": -1.471, "structure_is_by_analogy": true}], "energy_above_that_mixture_meV_per_atom": -24}, "measured": ["Measured at an unlisted temperature: a = 5.596 Å, b = 5.950 Å, c = 9.746 Å and β = 124.61° (Davis et al., Solid State Sciences 6, 413, 2004; COD 1536277). The relaxed volume is 0.2% larger. In the measured cell, the relaxed fractional coordinates put every atom within 0.05 Å of its measured place.", "Measured: volume 13.35 Å³/atom (diffraction)."], "notes_on_the_results": {"notes": ["Through its 6 O, Na shares faces with 2 La, edges with 4 La, and corners with 2 La and 6 Ir. Through its 8 O, La shares faces with 1 Na and 1 Ir, edges with 2 Na, 4 La and 2 Ir, and corners with 1 Na, 6 La and 1 Ir. Through its 6 O, Ir shares faces with 2 La, edges with 4 La, and corners with 6 Na and 2 La.", "The relaxed crystal is itself among the listed phases, one from the Materials Project, and the Materials Project or the COD lists a sample in its space group.", "Without a U, the gap in r²SCAN of a compound with moments on an open d shell can be several times too narrow.", "By the formula's charges, its Ir has four 5d electrons, and in an octahedron spin–orbit coupling usually leaves such an ion with no moment (J = 0). So the real crystal may well have no moments on Ir, and no order of them. In our tests K₂OsBr₆ and Ba₂YIrO₆ kept their moments even with the coupling, though both are really non-magnetic (Warzanowski et al., doi:10.1103/PhysRevB.108.125120, 2023; and Hammerath et al., arXiv:1707.06027, 2017)."]}, "run_times": {"relaxation_and_ground_state": ["Our DFT code, r²SCAN single point, 2 runs (20 atoms): 16 s (72 k-points, light settings) and 23 s (36 k-points, spin-polarised) on 4 vCPUs (AMD EPYC).", "Our DFT code, r²SCAN single point, 17 runs (spin-polarised): from 7 s (20 atoms, 72 k-points, light settings) to 2.0 min (40 atoms, 96 k-points) on 16 vCPUs (AMD EPYC), summing to 7.5 min.", "Our DFT code, r²SCAN relaxation, 3 runs (spin-polarised): from 46 s (20 atoms, 150 k-points, 10 steps) to 2.2 min (40 atoms, 96 k-points, 6 steps) on 16 vCPUs (AMD EPYC), summing to 4.0 min.", "Our DFT code, r²SCAN single point with band energies, 3 runs (40 atoms, spin-polarised): from 35 s (36 k-points, bands at 12 k-points) to 4.4 min (96 k-points, bands at 109 k-points) on 16 vCPUs (AMD EPYC), summing to 6.7 min.", "Our DFT code, r²SCAN+SOC single point with band energies (40 atoms, 36 k-points, bands at 12 k-points): 7.4 min on 16 vCPUs (AMD EPYC).", "Together these used 6.9 vCPU-hours."]}}